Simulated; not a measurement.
{"formula": "MnRhPdZn", "space_group": "F-43m", "property": "magnetic moments under pressure", "method": {"name": "r²SCAN, from cells of slightly less and more volume with the shape and atoms relaxed, at 0 K", "program": "dft", "known_error": "In our tests of r²SCAN on three strongly magnetic metals, the net moment's fall with pressure was within 12% of the measured one in two of them, but three times too small in YFe₂, and in 29 crystals whose d ln m/d ln V was 1 or more, another meta-GGA found no magnetic order in half, and typically differed by a factor of two in the rest."}, "notes": ["The remaining notes are on the crystal's structure and ground state.", "r²SCAN can give a metal moments that are too large, or that the real one lacks, and can choose the wrong order."], "caution": "The crystal's structure or ground state is in some doubt; see the notes after the results.", "structure": {"cell": {"a": 6.067}, "sites": [["Mn", "4a", 0, 0, 0], ["Rh", "4c", 0.25, 0.25, 0.25], ["Pd", "4d", 0.75, 0.75, 0.75], ["Zn", "4b", 0.5, 0.5, 0.5]], "relaxed_in": "r²SCAN", "starting_structure": "a calculated one from the Alexandria database"}, "values": {"log_moment_slope_with_log_volume": 0.35, "hydrostatic_bulk_modulus_GPa": 168}, "ground_state": {"method": "r²SCAN", "program": "dft", "energy_above_hull_meV_per_atom": 12, "magnetic_order": "antiferromagnetic"}, "notes_on_the_results": {"notes": ["With 2% less and more volume (steps of 0.02 in ln V), and the shape and atoms relaxed, in the same magnetic order, the pressure changes by +3.52 and −3.18 GPa, which is a bulk modulus of 168 GPa.", "The integral of the spin density's size, which is 1.13 μB per atom, changes by −0.72% when squeezed and by +0.70% when stretched, so d ln m/d ln V is 0.35.", "The remaining notes are on the crystal's structure and ground state.", "In its magnetic order, a distortion strains the crystal by up to 0.3%, which is averaged out in the structure that is given."]}, "run_times": {"this_property": ["r²SCAN relaxation in a fixed cell, 5 runs (8 atoms, 864 k-points, spin-polarised): from 12 s (1 step) to 33 s (3 steps) on 16 vCPUs (Intel Xeon), summing to 1.9 min."]}}